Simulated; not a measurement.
{"formula": "CrPdAs", "space_group": "P-62m", "property": "magnetic ground state among collinear orders", "method": {"name": "r²SCAN", "program": "dft", "known_error": "On metals of V to Ni other than oxides and halides in our tests, it told rightly whether a magnet has a net moment or is an antiferromagnet in 82 of 96, made strong magnets' net moments 14% too large on average, and gave moments to 13 of 22 that have no magnetic order. Its competing phases and elements may have used any of our builds. Put on one zero, their energies agreed within 0.13 meV per atom in nine of ten, but about one magnetic run in fifty ended in another state."}, "notes": ["The moments are spins alone, and a site's is that within a sphere whose radius is about 0.4 of its atom's shortest bond.", "A label such as As1 counts that element's sites, in the structure's order.", "The polarisation is averaged over about 0.1 eV.", "Moments that are too large can reverse the polarisation's sign, as they do in iron.", "r²SCAN puts the magnetic metals Cr, Fe and Co too low in energy beside many of their compounds, so one that has been made can seem unstable, most of all where that element is among its competing phases.", "In our tests r²SCAN made most magnetic metals' net moments too large, a few by over half. A weak moment can be several times too large, and even a large one may not be real.", "r²SCAN's large moments on Cr made several metals' volumes over 5% too large in our tests."], "caution": "Some of these results are doubtful; see the notes after them.", "values": {"magnetic_order": "ferromagnetic", "kind_of_order_is_decided_in_this_method": true, "net_moment_μB_per_formula_unit": 3.17, "magnetisation_T": 0.79, "site_moments_μB": {"Cr": 3.05, "Pd": -0.06, "As1": -0.17, "As2": -0.19}, "spin_polarisation_at_fermi_level_percent": 49, "list_of_orders": [{"order": "parallel spins", "energy_meV_per_magnetic_atom": 0}, {"order": "spins opposed in none of the Cr–Cr pairs at 3.11 Å, half at 3.68 Å and none at 4.23 Å", "energy_meV_per_magnetic_atom": 72}, {"order": "spins opposed in none of the Cr–Cr pairs at 3.11 Å, none at 3.68 Å and 2/3 at 4.23 Å", "energy_meV_per_magnetic_atom": 101}, {"order": "spins opposed in 2/3 of the Cr–Cr pairs at 3.11 Å, all at 3.68 Å and 1/3 at 4.23 Å", "energy_meV_per_magnetic_atom": 106}]}, "structure": {"cell": {"a": 6.629, "c": 3.684}, "sites": [["Cr", "3f", 0.2707, 0, 0], ["Pd", "3g", 0.6146, 0, 0.5], ["As", "1b", 0, 0, 0.5], ["As", "2c", "1/3", "2/3", 0]], "relaxed_in": "r²SCAN", "starting_structure": "a calculated one from the Open Quantum Materials Database"}, "ground_state": {"method": "r²SCAN", "program": "dft", "energy_above_hull_meV_per_atom": 63}, "notes_on_the_results": {"notes": ["By their coarse meshes of k-points, the list's energies can be several meV off.", "Another structure of this formula, one from the Materials Project in space group P-62m too but with its atoms arranged differently, lies 62 meV per atom below the crystal.", "This is the lowest state found from ten collinear starts. The list's distances and energies, per Cr, are from rougher runs with fewer k-points, on the structure relaxed from parallel spins. With the two compared states relaxed and with the full k-points, the best other state of short period (spins opposed in none of the pairs at 3.11 Å, none at 3.68 Å and 2/3 at 4.23 Å) lies 96 meV per Cr higher. An order that turns over less often, as with two layers up and two down, or unevenly, as with one spin in four, lies closer to parallel spins, at +72 meV per Cr in the rougher runs, but isn't counted as the best other state. The list leaves out further states, from +120 up."]}}